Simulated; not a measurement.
{"formula": "UHSeI", "space_group": "R3m", "property": "band gap", "method": {"name": "HSE06, without phonons or spin–orbit coupling", "program": "dft", "known_error": "We have no test on such magnets, and in our tests on four magnetic dioxides of actinides HSE06 missed the measured gap by 0.3 eV on average."}, "notes": ["The least direct gap is taken within one spin.", "HSE06's band edges were sought on its k-mesh, at points where the ground state's bands lie at or near their edges, and where its own levels pointed to a narrower gap. So a place that symmetry doesn't fix is usually taken from those bands, and is only rough.", "Spin–orbit coupling, which is left out, splits a partly filled f shell, and may change this gap markedly.", "Coordinates of k are in the reciprocal axes of the conventional cell.", "The remaining notes are on the crystal's structure and ground state.", "A partly filled 5f shell has several states in r²SCAN, and a calculation can end in one that is up to 0.1 eV per atom above the lowest, with another gap and another ranking of the magnetic orders.", "The ground state's moments on uranium are the spins alone, without the orbital moments that spin–orbit coupling brings. The real moments on uranium, and their order, may be quite different, or they may vanish.", "r²SCAN puts the filled 5f levels of uranium too high and the empty ones too low, so the real gap may be much wider than r²SCAN's.", "r²SCAN+rVV10 can choose the wrong magnetic order, or give one to a crystal that really has none."], "caution": "Some of these results are doubtful; see the notes after them.", "structure": {"cell": {"a": 3.921, "c": 21.504}, "sites": [["U", "3a", 0, 0, 0], ["H", "3a", 0, 0, 0.3403], ["Se", "3a", 0, 0, 0.5866], ["I", "3a", 0, 0, 0.7691]], "relaxed_in": "r²SCAN+rVV10", "starting_structure": "a calculated one from the Alexandria database"}, "values": {"band_gap_eV": 2.09, "gap_type": "indirect", "valence_top_at": "Γ", "conduction_bottom_at": "zone-boundary point k = (0.5, 0, 0.5)", "least_direct_gap_eV": 2.33, "least_direct_gap_at": "near k = (0.11, 0.11, 0)", "band_gap_with_spin_orbit_eV": null}, "ground_state": {"method": "r²SCAN+rVV10", "program": "dft", "energy_above_hull_meV_per_atom": 48, "band_gap_eV": 0.15, "band_gap_with_spin_orbit_eV": 0.12, "magnetic_order": "ferromagnetic"}, "notes_on_the_results": {"notes": ["Both edges belong to the majority spin.", "HSE06's state is the lower of two that were found with the d or f orbitals filled differently, by 39 meV per atom.", "HSE06 with spin–orbit coupling isn't set up here for magnets. The change that the coupling makes in r²SCAN+rVV10 would leave a gap of 2.07 eV, but what it does to this partly filled shell there needn't hold in HSE06."]}, "run_times": {"this_property": ["HSE06 single point with band energies, 2 runs (4 atoms, 81 k-points, bands at 7 k-points, spin-polarised): 80 s to 2.0 min each on 16 vCPUs (AMD EPYC).", "PBEsol+U single point, 4 runs (4 atoms, 32 k-points, spin-polarised): 4 to 41 s each on 4 vCPUs (Intel Xeon), summing to 63 s.", "PBEsol+U search for the lowest filling of the orbitals (4 atoms, 32 k-points, spin-polarised, light settings): 45 s on 4 vCPUs (Intel Xeon).", "Together these used 60 vCPU-minutes."]}}